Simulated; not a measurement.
{"formula": "Ba2Au2Zn3", "space_group": "C2/m", "property": "Bader charges", "method": {"name": "r²SCAN, with Bader's analysis of the density", "program": "our DFT code", "known_error": "In our tests on over 100 crystals, our DFT code's and VASP's mean charges of an element differed by 0.01 e in the median, and by about 0.3 e at most, in perchlorates, where our DFT code's match a calculation with all the electrons."}, "notes": ["Sites are numbered by element in the order of the structure's list, and are given only where an element's atoms differ by 0.05 e or more.", "A Bader charge is not an oxidation state: in a salt it's usually smaller, and in an alloy it also counts how the atoms share the space.", "Our own script averages the atoms' charges, and gives any maximum of the density on a bond between two like atoms of a non-metal or metalloid to those atoms.", "Electrons between the atoms, as in an electride, count as an atom's unless the density has a maximum there.", "The values leave out spin–orbit coupling."], "values": {"mean_charges_e": {"Ba": 1.15, "Au": -1.11, "Zn": -0.03}, "charges_of_unlike_sites_e": {"Zn1": 0.12, "Zn2": -0.1}, "mean_basin_volumes_Å3": {"Ba": 28.9, "Au": 28.1, "Zn": 20.2}}, "structure": {"cell": {"a": 11.984, "b": 4.246, "c": 7.914, "beta": 119.85}, "sites": [["Ba", "4i", 0.3702, 0, 0.2443], ["Au", "4i", 0.3631, 0, 0.7936], ["Zn", "2a", 0, 0, 0], ["Zn", "4i", 0.1565, 0, 0.4259]], "relaxed_in": "r²SCAN", "starting_structure": "a calculated one from the Alexandria database"}, "ground_state": {"method": "r²SCAN", "program": "our DFT code", "energy_above_hull_meV_per_atom": 84, "magnetic_order": "none"}, "run_times": {"this_property": ["Our DFT code, r²SCAN single point with Bader charges (7 atoms, 576 k-points): 20 s on 16 vCPUs (Intel Xeon)."]}}